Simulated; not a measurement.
{"property": "how strain changes a hop's barrier", "host": "WC-type TaN", "formula": "TaN", "defect": "an interstitial C", "symbol": "C_i", "method": "Plane-wave PAW DFT, in a supercell of 96 sites with 5×5×4 k-points, Methfessel–Paxton smearing of 0.2 eV and the defect's own symmetry, at 0 K and without vibrations, dispersion or spin–orbit coupling. The starts are the lowest form and the highest saddle of the lowest path for long-range travel that a search with elastic bands had found in r²SCAN, without strain and with an older build. PBEsol relaxed the atoms to 0.005 eV/Å without strain, and to 0.01 at each strain of the series. The saddle, to twice those forces, came from a minimum-mode search on 2×2×2 k-points that tested its curvature and order once but not its ends, and was mostly followed by relaxations across that mode and our own Newton steps along it. r²SCAN and RPBE each moved the atoms again, without strain. Each method has its own lattice and elastic constants, and its cutoff's middle is 510 eV in PBEsol, 570 eV in r²SCAN and 510 eV in RPBE. Each relaxed cell was searched for lower electronic states of that symmetry. A strained one starts from the unstrained structure and magnetic order, so another form may come lower under strain. Dipoles come from the stress less the perfect supercell's, averaged over the defect's own symmetry.", "known_error": "This kind missed its check against measurements. The main methods missed five measured migration volumes, all small and four of them in metals, by 93% of their mean size on average, and one in its sign. PBEsol came within 15% on average of ten activation volumes of diffusion in Cu, Ag, Au and Al, but those are mostly the vacancy's formation. Five interstitials' anisotropies at rest in bcc metals came within 4% on average, though four were measured only as one range. No compound or saddle's anisotropy was checked. The k-mesh suits the barrier and the migration volume, in which its error mostly cancels, but is coarse for each state's own relaxation volume and dipole. ", "definitions": "Strain and stress are positive in tension. The conventional cell's a lies along x and its b in the plane of x and y, and tensors are listed as xx, yy, zz, yz, xz and xy. The elastic dipole is minus the formation energy's slope in the strain, with the atoms' chemical potentials fixed. The relaxation volume is that energy's slope in the pressure, where 1 Å³ is 6.24 meV/GPa. It's the crystal's change of volume at a fixed number of sites. An atom's listed neighbours are only its nearest, and may leave out bonds that are over about a tenth longer. The barrier is the saddle's energy over the lowest form's, which needn't lie beside it, and leaves out the defect's formation. The migration dipole is the saddle's less the mean over the lowest form's orientations, and a positive migration volume means that pressure raises the barrier. Under biaxial strain the crystal is a film on the named plane with a free face, and under uniaxial stress a bar along the named direction with free sides, both by linear elasticity. Slopes are for the printed orientation under each equivalent plane or direction. The series takes at each sign the one that lowers the energy most, as if the defect could turn, and does so for the form and the saddle separately, so it gives the easiest copy of this hop, which needn't be enough for long-range travel. The barrier's slopes hold only while a strain splits the lowest form's orientations by less than kT.", "notes": ["In this host the slopes under biaxial strain or uniaxial stress may depend on the k-mesh. In three of eight repeats on a finer k-mesh in non-cubic metals, a single defect's slope under biaxial strain or uniaxial stress moved by 12 to 17%, while its volume held.", "Another form lay within 0.15 eV of the lowest, and could fall below it under strain.", "Another path's top lay within 0.15 eV of this saddle, and could come lower under strain.", "In PBEsol the program doubted the state or energy of the saddle (carriers_across_gap).", "In RPBE the program doubted the state or energy of the saddle (carriers_across_gap)."], "host_crystal": {"space_group": "P-6m2", "a_b_c_Å": {"PBEsol": [2.924, 2.924, 2.871], "r²SCAN": [2.936, 2.936, 2.885], "RPBE": [2.964, 2.964, 2.913]}, "volume_per_atom_Å3": {"PBEsol": 10.63, "r²SCAN": 10.77, "RPBE": 11.08}, "bulk_modulus_GPa": {"PBEsol": 359, "r²SCAN": 356, "RPBE": 319}, "elastic_constants_in_PBEsol_GPa": {"C11": 666, "C12": 216, "C13": 156, "C33": 852, "C44": 254, "C66": 225}}, "lowest_form": {"structure_in_PBEsol": {"point_group_within_0.04_Å": "3m", "in_words": "One C has 1 N at 1.28 Å and 3 Ta at 2.00 Å, and lies 0.61 Å from a site of N, which in the perfect crystal has 6 neighbours at a mean 2.22 Å. One N has 1 C at 1.28 Å and 3 Ta at 1.96 Å, and lies 0.68 Å from a site of N, which in the perfect crystal has 6 neighbours at a mean 2.22 Å.", "nearest_atoms_Å": ["N 0.00 0.00 0.64", "C 0.00 0.00 -0.64", "Ta 1.53 0.88 1.50", "Ta -1.53 0.88 1.50", "Ta 0.00 -1.76 1.50", "Ta 1.53 0.89 -1.57", "Ta -1.53 0.89 -1.57", "Ta 0.00 -1.77 -1.57"]}, "Bader_charges_and_volumes_in_PBEsol": "C -0.40 e and 7.0 Å³; N -1.55 e and 7.9 Å³; the perfect host's N -1.57 e and 9.6 Å³; the perfect host's Ta +1.57 e and 11.6 Å³", "elastic_dipole_eV": {"PBEsol": [23.6, 23.6, 37.5, 0.0, 0.0, 0.0], "r²SCAN": [23.6, 23.6, 39.2, 0.0, 0.0, 0.0], "RPBE": [22.2, 22.2, 36.3, 0.0, 0.0, 0.0]}, "relaxation_volume_Å3": {"PBEsol": 12.4, "r²SCAN": 12.7, "RPBE": 13.2}}, "saddle": {"structure_in_PBEsol": {"point_group_within_0.04_Å": "m", "in_words": "One C lies between the sites, with 3 Ta at 1.89 to 1.95 Å and 1 N at 1.93 Å.", "nearest_atoms_Å": ["C 0.00 0.00 0.00", "Ta -0.13 1.86 0.27", "Ta 1.54 -1.05 0.27", "N 1.31 0.76 -1.19", "Ta -1.68 -0.97 0.21"]}, "Bader_charges_and_volumes_in_PBEsol": "C -0.78 e and 7.1 Å³", "elastic_dipole_eV": {"PBEsol": [25.2, 30.4, 18.3, 2.8, 4.8, -4.5], "r²SCAN": [25.3, 30.8, 20.2, 3.3, 5.8, -4.8], "RPBE": [24.0, 29.3, 18.9, 3.1, 5.3, -4.6]}, "relaxation_volume_Å3": {"PBEsol": 11.2, "r²SCAN": 11.6, "RPBE": 12.2}}, "hop": {"largest_moves_between_its_ends": "C by (0.9, 0.8, -1.4) Å", "barrier_eV": {"PBEsol": 2.71, "r²SCAN": 2.66, "RPBE": 2.66}, "migration_dipole_eV": {"PBEsol": [1.5, 6.8, -19.3, 2.8, 4.8, -4.5], "r²SCAN": [1.8, 7.3, -18.9, 3.3, 5.8, -4.8], "RPBE": [1.8, 7.0, -17.4, 3.1, 5.3, -4.6]}, "migration_volume_Å3": {"PBEsol": -1.2, "r²SCAN": -1.1, "RPBE": -1.0}, "slopes_of_the_barrier": {"meV_per_%_of_biaxial_strain": {"(0 0 1)": {"PBEsol": -154, "r²SCAN": -156, "RPBE": -147}}, "meV_per_%_of_strain_under_uniaxial_stress": {"[1 0 0], [1 1 0]": {"PBEsol": -20, "r²SCAN": -20, "RPBE": -18}, "[0 1 0]": {"PBEsol": -122, "r²SCAN": -126, "RPBE": -120}}}, "classical_rates_with_an_assumed_prefactor_of_1e13_per_s": {"at_400_°C": {"log10_of_hops_per_s": {"PBEsol": -7.3, "r²SCAN": -6.9, "RPBE": -6.9}, "factor_at_1_GPa_of_pressure": {"PBEsol": 1.1, "r²SCAN": 1.1, "RPBE": 1.1}, "range_of_the_methods_in_decades": 0.3}}}, "agreement_of_the_methods": "Each of the defect's volumes and slopes has 3 methods. Of the 6 that aren't close to zero, they agree on every sign, and their range is a median 8% of the largest size.", "series_in_PBEsol": {"hydrostatic_pressure": {"volume_change_%": [-1.5, 0.0, 1.5], "pressure_GPa": [5.57, 0.0, -5.19], "lowest_form": {"mean_distance_from_C_to_its_1_nearest_N_Å": [1.275, 1.28, 1.285]}, "saddle": {"mean_distance_from_C_to_its_3_nearest_Ta_Å": [1.897, 1.906, 1.914]}, "barrier_eV": [2.664, 2.706, 2.744]}, "biaxial_strain_on_(0 0 1)": {"strain_%": [-2.0, -1.0, 0.0, 1.0, 2.0], "stress_GPa": [-17.87, -8.59, 0.0, 7.93, 15.24], "volume_change_per_unit_strain": 1.63, "lowest_form": {"mean_distance_from_C_to_its_1_nearest_N_Å": [1.27, 1.275, 1.28, 1.285, 1.29]}, "saddle": {"mean_distance_from_C_to_its_3_nearest_Ta_Å": [1.876, 1.891, 1.906, 1.921, 1.936]}, "barrier_eV": [3.038, 2.865, 2.706, 2.557, 2.419]}, "uniaxial_stress_along_[1 0 0]_unless_another_is_named": {"strain_%": [-1.0, 0.0, 1.0], "stress_GPa": [-6.01, 0.0, 5.63], "volume_change_per_unit_strain": 0.58, "lowest_form": {"mean_distance_from_C_to_its_1_nearest_N_Å": [1.279, 1.28, 1.282]}, "saddle": {"direction": ["[1 0 0]", null, "[0 1 0]"], "mean_distance_from_C_to_its_3_nearest_Ta_Å": [1.9, 1.906, 1.91]}, "barrier_eV": [2.721, 2.706, 2.585]}}, "run_times": ["PBEsol relaxation and search for lower states of the perfect supercell, in the DFT code (96 atoms): 102 s on 32 vCPUs (AMD EPYC).", "PBEsol relaxation and search for lower states, in the DFT code (97 atoms): 409 s on 32 vCPUs (Intel Xeon).", "PBEsol relaxations and searches for lower states under strain of the perfect supercell, in the DFT code, 4 runs (96 atoms): 244 to 575 s each on 32 vCPUs (AMD EPYC).", "PBEsol relaxations and searches for lower states under strain, in the DFT code, 3 runs (97 atoms): 1,046 to 2,452 s each on 32 vCPUs (AMD EPYC, Intel Xeon).", "PBEsol saddle search, in the DFT code (97 atoms): 789 s on 32 vCPUs (Intel Xeon).", "PBEsol saddle search and search for lower states, in the DFT code (97 atoms): 1,097 s on 32 vCPUs (Intel Xeon).", "PBEsol saddle searches and searches for lower states under strain, in the DFT code, 3 runs (97 atoms): 2,498 to 5,152 s each on 32 vCPUs (Intel Xeon).", "PBEsol saddle searches and searches for lower states under strain, in the DFT code, in which at least one calculation stopped for want of memory (97 atoms): 603 s on 32 vCPUs (AMD EPYC).", "r²SCAN relaxation and search for lower states of the perfect supercell, in the DFT code (96 atoms): 177 s on 32 vCPUs (AMD EPYC).", "r²SCAN relaxation and search for lower states, in the DFT code (97 atoms): 1,012 s on 32 vCPUs (Intel Xeon).", "r²SCAN saddle search and search for lower states, in the DFT code (97 atoms): 1,976 s on 32 vCPUs (Intel Xeon).", "RPBE relaxation and search for lower states of the perfect supercell, in the DFT code (96 atoms): 99 s on 32 vCPUs (AMD EPYC).", "RPBE relaxation and search for lower states, in the DFT code (97 atoms): 413 s on 32 vCPUs (AMD EPYC).", "RPBE saddle search and search for lower states, in the DFT code (97 atoms): 1,138 s on 32 vCPUs (Intel Xeon)."]}